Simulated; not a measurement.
{"formula": "C8H20Cl2CoN4O4", "space_group": "P-1", "property": "refractive index and optical absorption", "method": {"name": "r²SCAN+rVV10 by independent particles, moved to HSE06's gap, without excitons, local fields, phonons or spin–orbit coupling", "program": "dft", "known_error": "We have no test on magnets, and in our tests on 54 other crystals with direct gaps over 1.2 eV, it missed the refractive index measured below the gap by 3% on average."}, "notes": ["The onsets share the error of HSE06's gap. In our tests on 44 magnetic insulators of 3d metals, HSE06 missed the measured gap, mostly an edge of absorption, by 0.7 eV on average, and was usually too wide.", "Coordinates of k are in the reciprocal axes of the conventional cell.", "The remaining notes are on the crystal's structure and ground state.", "Without a U, the gap in r²SCAN+rVV10 of a compound with moments on an open d shell can be several times too narrow.", "r²SCAN+rVV10 can choose the wrong magnetic order, or give one to a crystal that really has none."], "caution": "Some of these results are doubtful; see the notes after them.", "values": {"refractive_index_at_long_wavelengths": 1.59, "electronic_permittivity": 2.52, "refractive_index_at_589_nm": 1.6, "refractive_index_at_589_nm_by_polarisation": {"at 29° from b": 1.55, "nearly perpendicular to the bc plane": 1.57, "at 40° from c": 1.68}, "birefringence_at_long_wavelengths": 0.124, "birefringence_at_589_nm": 0.131, "abbe_number": 56, "onset_of_direct_absorption_at_1_per_μm_eV": 5.48, "onset_above_band_gap_eV": 1.25, "onset_of_direct_absorption_at_10_per_μm_eV": 5.63, "direct_absorption_at_589_nm_per_μm": 0, "efficiency_of_an_ideal_solar_cell_0.5_μm_thick_by_direct_absorption_percent": 0.0}, "structure": {"cell": {"a": 7.487, "b": 7.462, "c": 8.617, "alpha": 100.62, "beta": 116.51, "gamma": 109.36}, "sites": [["N", "2i", 0.1352, 0.2311, 0.9159], ["N", "2i", 0.3339, 0.0398, 0.1834], ["H", "2i", 0.0964, 0.4093, 0.0661], ["H", "2i", 0.2205, 0.0749, 0.7754], ["H", "2i", 0.1772, 0.7527, 0.5651], ["H", "2i", 0.2102, 0.3149, 0.5957], ["H", "2i", 0.2195, 0.7227, 0.3779], ["H", "2i", 0.2913, 0.5168, 0.7981], ["H", "2i", 0.3178, 0.9745, 0.5385], ["H", "2i", 0.2631, 0.8068, -0.0033], ["H", "2i", 0.444, 0.2917, 0.3964], ["H", "2i", 0.4793, 0.4175, 0.8006], ["Co", "1a", 0, 0, 0], ["C", "2i", 0.2163, 0.2196, 0.8139], ["C", "2i", 0.3032, 0.3785, 0.7499], ["C", "2i", 0.2953, 0.8188, 0.5242], ["C", "2i", 0.4868, 0.1757, 0.3507], ["O", "2i", 0.1269, 0.4149, 0.9666], ["O", "2i", 0.3916, 0.8929, 0.1278], ["Cl", "2i", 0.0468, 0.2771, 0.2442]], "relaxed_in": "r²SCAN+rVV10", "starting_structure": "a measured one from the Crystallography Open Database"}, "ground_state": {"method": "r²SCAN+rVV10", "program": "dft", "energy_above_hull_meV_per_atom": 333, "magnetic_order": "ferromagnetic", "kind_of_order_is_decided_in_this_method": false}, "notes_on_the_results": {"notes": ["Every transition is moved up by 2.67 eV, which makes the least direct gap 4.40 eV, as in HSE06. The band gap in HSE06 is 4.23 eV, and without a phonon or the flip of a spin nothing is absorbed between the two.", "The transition across r²SCAN+rVV10's least direct gap, at the zone-boundary point k = (0, 0, 0.5), is forbidden or nearly so: its Kane energy 2|p|²/m is under 0.01 eV. No transition at that point up to 3.0 eV higher has a mean Kane energy of 1 eV.", "Direct absorption that is under 1 per μm, but can still matter in a thick piece, begins at the least direct gap of 4.40 eV.", "Some polarisation reaches 1 per μm at 5.47 eV, but from 6.07 to 6.30 eV none does, and only at 6.37 eV do they all. The first polarisation lies at 56° from a and the last at 30° from b, 74° apart. In between, the strongest absorption falls back to 0.20 per μm, at 6.18 eV.", "Up to 11 eV, the mean ε₂, smoothed by 0.1 eV, has peaks of 0.42 at 5.7 eV, 0.43 at 6.5 eV, 2.8 at 8.0 eV and 1.2 at 8.9 eV.", "The shift exceeds the gap that it corrects, so the strength of the absorption near the edge is uncertain. Where that absorption is strong, the index is uncertain too, even at long wavelengths. In a magnet one shift for all transitions is crude, and those within an ion's own shell, which colour many such crystals, are missing.", "A weaker band lies below the main absorption, and the onset at 1 per μm may be either's.", "The remaining notes are on the crystal's structure and ground state.", "Its volume ends 6% smaller than in the measured structure from which it began. The calculation leaves out thermal and zero-point expansion.", "The magnetic order is undecided, since the lowest states are too close to rank with confidence. The spins lie 7.5 Å or more apart and hardly couple, so they would be paramagnetic at all but the lowest temperatures.", "With one of its ions in another spin state, the crystal lies lower than in the state to which the values belong."]}, "run_times": {"this_property": ["HSE06 single point with band energies (39 atoms, 3×3×3 k-mesh, bands at 8 k-points, spin-polarised): 91 s on 16 vCPUs (AMD EPYC).", "r²SCAN+rVV10 single point with independent-particle optics (39 atoms, 144 k-points, 72-point k-mesh for the optics, 163 bands, k·p interpolation between the k-points, spin-polarised): 89 s on 16 vCPUs (AMD EPYC).", "r²SCAN+rVV10 single point with independent-particle optics (39 atoms, 144 k-points, 1 k-point for the optics, 56 empty bands, spin-polarised): 2.4 min on 16 vCPUs (AMD EPYC).", "Together these used 87 vCPU-minutes."]}}